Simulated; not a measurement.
{"subject": "A step of wet etching: the Si–O bond of Si(OH)₃–OSi(OH)₃, attacked in water by HF₂⁻, with 1 further water molecule", "context": "The cluster is a free molecule that stands for one site of SiO₂, with no lattice to hold it. The etchant is met in buffered and dilute HF. Clusters and etchants are crossed systematically, so this needn't be a workable etch, and one step's rate isn't a film's etch rate.", "cluster_smiles": "O[Si](O)(O)[O:2][Si:1](O)(O)O", "etchant_smiles": "[F-:3].F", "numbered_atoms": "1 is the centre, 2 leaves it, and 3 or an atom like it attacks. Protons on N, O, S and halogens are free to move, so the names are of the starting forms.", "total_charge": -1, "method": {"search": "A learned potential (OrbMol-v2), with a correction for the solvent that we fitted to DFT, searched at random for the complexes, intermediates and saddles, with protons passing directly or by way of the other molecules. It kept only paths on which the named etchant breaks the named bond, though a water may bind the centre too, and which leave the cluster's other bonds whole. So an attack by another of the molecules, on another bond or on a capping group may be faster. Most of that search ran on a quicker network that we taught to copy the potential, which then refined the lowest. All structures are closed shells, so no path by way of radicals, or of the solid's own electrons and holes, was searched.", "structures_and_vibrations": "B3LYP-D4 in PySCF, in a C-PCM continuum of water with SMD's radii (but at least 2 Å for metals), then converged the lowest candidates, followed each saddle downhill to both its ends by relaxations in short steps, and gave the vibrations, by differences of its forces. Its basis is def2-SVP on H to F, and def2-TZVP on heavier atoms without the main groups' f functions, with diffuse functions on N, chalcogens and halogens. Every structure, vibration and energy here is from DFT or beyond. ", "energies": "Final energies are single points by PySCF, in the def2-TZVPD basis with density fitting, in SMD's continuum of water at 25 °C, with SMD18's radii for Br and I and at least 2 Å for each metal. Elements past Kr have def2's scalar-relativistic core potentials, and there is no other relativity, no spin–orbit coupling and no counterpoise correction. The second continuum is C-PCM, with 1.2 times the van der Waals radii (1.32 Å for H, and at least 2.4 Å for metals) and no surface tensions. The values in a vacuum are on the same structures. There most ions with two or more negative charges don't bind their last electrons, which only the basis holds in. CCSD(T) is a composite estimate of its basis limit in a vacuum, with ωB97M-V's solvation energy added: Hartree–Fock in quadruple zeta, MP2's correlation extrapolated from triple and quadruple zeta (both by PySCF), and Psi4's DLPNO-CCSD(T) less its local MP2 in triple zeta, with its normal cut-offs, but for a tight one on pairs and looser ones on triples. The bases are jun-cc-pV(n+d)Z for H, B to F and Al to Cl, cc-pwCVnZ for the d block, and aug-cc-pwCVnZ less its highest diffuse shell for the heavier p block, with core potentials from Cu on. The d block's outer cores and the heavier p block's d shells are correlated, and other cores are frozen. On 14 small reactions of ours, the local approximation was 0.014 eV (0.6% of their mean size) from canonical CCSD(T) on average, and at most 0.04 eV (3%), and bound every complex a little too weakly.", "charges_and_bond_orders": "Charges, Wiberg's bond orders (both in intrinsic atomic orbitals) and frontier levels are ωB97M-V's in SMD. Atoms are numbered by their lines in that point's own structure, and angles are in degrees.", "free_energies": "A free energy adds to each method's energy the zero-point and thermal terms of a rigid rotor and harmonic oscillator, with Grimme's free-rotor entropy for soft modes, at 1 mol/L. Each state is the lowest arrangement that was found for it, with no symmetry number or entropy of conformers, so values are for one bond. Changes of conformer and of hydrogen bonds, the moves of protons away from an intermediate's centre or within the reactants' and products' complexes, and a metal's uptake of water are all taken to be fast.", "barriers_and_rates": "The barrier is the largest rise in free energy along the path, from the separate reactants, their complex, or any intermediate that is reached before that rise's top. B3LYP-D4, with estimated thermal terms, judges which minima off the path are so reached. But where such a minimum seemed deep enough to raise the barrier, and its way in lay within about 30 kJ/mol of that top, ωB97M-V at 25 °C settles it for all methods. Every method's barrier is along the path that is lowest by ωB97M-V, which needn't be its own lowest. Rates are Eyring's, with no tunnelling or recrossing. The continuum is that of pure water at 25 °C at every temperature, which is a rough stand-in for a hot or concentrated bath, and its own entropy is counted in the energy. Bringing molecules together costs a gas's entropy here, so a barrier from the separate reactants probably grows too fast with temperature, by roughly 15 kJ/mol in 100 K, and these rates give no reliable activation energy."}, "known_errors": "These calculations missed their check against measurements, in every method. On 31 measured rates of molecules in water, ωB97M-V's barriers are 13 kJ/mol (17%) off on average, which is over a hundredfold in rate. It orders 49 of 53 clearly different pairs of molecules' rates rightly, but its differences are about as far off as the measured ones are large. Against 19 etch rates of Si, Ge and their compounds, each taken as one site's barrier, it's 27 kJ/mol (30%) off, and orders only 16 of 21 clear pairs rightly, so it doesn't predict selectivities. Its 22 activation energies are 30 kJ/mol (51%) too low on average. No molecule tested an oxidation, fluoride's attack on Si, or any bond of Si or Ge but Si–O, and nothing tested HfO₂, ZrO₂, a low-k film or any III–V compound but AlN. For Si–O bonds, ωB97M-V's barriers are 13 kJ/mol (19%) too high on average for four methylsiloxanes with H₃O⁺ and OH⁻, but 30 (30%) too low against six etch rates of silica. The continuum alone hydrates a small ion too weakly, so with few waters the separate reactants lie too high, by tens of kJ/mol where there are none, and the levels above them are too low. The barrier can still be much higher, with so little water to carry a proton or hydrate the group that leaves. In our own tests, three new searches in place of the one, with an earlier and less thorough way of following them up, moved 102 barriers by 4 kJ/mol (6%) on average, 13 of them by over 10, and by at most 26. Converging and vibrating the structures again in a triple-zeta basis on every atom moved 21 smaller cases' barriers by 1.2 kJ/mol (1.4%) on average, and by at most 4. The forces leave out the grid's response. Adding it, on a finer grid, moved 34 structures' free energies by 0.3 kJ/mol on average (0.4% of a typical barrier), and by at most 3.", "separate_reactants": {"about": "The zero of every level is the cluster alone at 1 mol/L, and the etchant together with its waters at 1 mol/L, each in the continuum.", "cluster": {"centre": "Si6", "centre's_charge": 1.98, "centre's_neighbours": [{"atoms": "Si6–O5", "group": "O(Si), which leaves", "length_ang": 1.624, "bond_order": 0.7, "charge": -1.03, "hydrogen_bonds_accepted": 0}, {"atoms": "Si6–O7", "group": "OH", "length_ang": 1.631, "bond_order": 0.75, "charge": -0.92, "hydrogen_bonds_accepted": 0, "angle_from_the_leaving_atom": 113}, {"atoms": "Si6–O8", "group": "OH", "length_ang": 1.633, "bond_order": 0.75, "charge": -0.92, "hydrogen_bonds_accepted": 0, "angle_from_the_leaving_atom": 106}, {"atoms": "Si6–O9", "group": "OH", "length_ang": 1.634, "bond_order": 0.76, "charge": -0.92, "hydrogen_bonds_accepted": 0, "angle_from_the_leaving_atom": 110}], "highest_filled_eV": -11.518, "lowest_empty_eV": 0.468}, "etchant_with_its_waters": {"molecules": "HF₂⁻ + H₂O", "highest_filled_eV": -11.22, "imaginary_modes_counted_as_real_per_cm": ["16i"]}}, "mechanism": "associative: the centre takes a new group, and the bond breaks afterwards", "lowest_path_found": [{"point": "the reactants' complex", "molecules": "Si₂H₆O₇ + HF₂⁻ + H₂O", "free_energy_at_25_C_kJ_per_mol": {"ωB97M-V": -9.4, "PBE0-D3(BJ)": -13.9, "r²SCAN-D4": -19.4, "LC-ωPBE-D3(BJ)": -2.8, "CCSD(T)": -6.9, "ωB97M-V in C-PCM": -10.9}, "energy_without_thermal_terms_by_ωB97M-V_kJ_per_mol": -79.6, "centre": "Si6", "centre's_charge": 1.95, "centre's_neighbours": [{"atoms": "Si6–O5", "group": "O(Si), which leaves", "length_ang": 1.631, "bond_order": 0.7, "charge": -1.03, "hydrogen_bonds_accepted": 0}, {"atoms": "Si6–O7", "group": "OH", "length_ang": 1.632, "bond_order": 0.76, "charge": -0.95, "hydrogen_bonds_accepted": 0, "angle_from_the_leaving_atom": 109}, {"atoms": "Si6–O8", "group": "OH", "length_ang": 1.63, "bond_order": 0.76, "charge": -0.94, "hydrogen_bonds_accepted": 0, "angle_from_the_leaving_atom": 110}, {"atoms": "Si6–O9", "group": "OH", "length_ang": 1.634, "bond_order": 0.75, "charge": -0.92, "hydrogen_bonds_accepted": 0, "angle_from_the_leaving_atom": 111}]}, {"point": "saddle 1", "what": "Between the two ends of its descents, Si6–F11 forms.", "unstable_mode_per_cm": "133i", "that_mode_mostly_changes": ["Si6–F11"], "free_energy_at_25_C_kJ_per_mol": {"ωB97M-V": 25.8, "PBE0-D3(BJ)": 30.4, "r²SCAN-D4": 23.2, "LC-ωPBE-D3(BJ)": 35.3, "CCSD(T)": 28.4, "ωB97M-V in C-PCM": 22.9}, "energy_without_thermal_terms_by_ωB97M-V_kJ_per_mol": -43.6, "centre": "Si6", "centre's_charge": 1.92, "centre's_neighbours": [{"atoms": "Si6–O5", "group": "O(Si), which leaves", "length_ang": 1.664, "bond_order": 0.64, "charge": -1.04, "hydrogen_bonds_accepted": 0}, {"atoms": "Si6–O7", "group": "OH", "length_ang": 1.658, "bond_order": 0.71, "charge": -0.9, "hydrogen_bonds_accepted": 1, "angle_from_the_leaving_atom": 98}, {"atoms": "Si6–O8", "group": "OH", "length_ang": 1.646, "bond_order": 0.74, "charge": -0.91, "hydrogen_bonds_accepted": 0, "angle_from_the_leaving_atom": 99}, {"atoms": "Si6–O9", "group": "OH", "length_ang": 1.66, "bond_order": 0.7, "charge": -0.88, "hydrogen_bonds_accepted": 1, "angle_from_the_leaving_atom": 98}, {"atoms": "Si6–F11", "group": "F", "length_ang": 2.192, "bond_order": 0.22, "charge": -0.65, "hydrogen_bonds_accepted": 1, "angle_from_the_leaving_atom": 180}]}, {"point": "intermediate 1", "what": "an adduct", "molecules": "Si₂H₆O₇F⁻ + HF + H₂O", "free_energy_at_25_C_kJ_per_mol": {"ωB97M-V": 12.8, "PBE0-D3(BJ)": 16.4, "r²SCAN-D4": 5.2, "LC-ωPBE-D3(BJ)": 22.0, "CCSD(T)": 16.2, "ωB97M-V in C-PCM": 12.4}, "energy_without_thermal_terms_by_ωB97M-V_kJ_per_mol": -63.2, "centre": "Si6", "centre's_charge": 1.91, "centre's_neighbours": [{"atoms": "Si6–O5", "group": "O(Si), which leaves", "length_ang": 1.665, "bond_order": 0.66, "charge": -1.03, "hydrogen_bonds_accepted": 0}, {"atoms": "Si6–O7", "group": "OH", "length_ang": 1.784, "bond_order": 0.5, "charge": -0.82, "hydrogen_bonds_accepted": 1, "angle_from_the_leaving_atom": 89}, {"atoms": "Si6–O8", "group": "OH", "length_ang": 1.669, "bond_order": 0.72, "charge": -0.92, "hydrogen_bonds_accepted": 0, "angle_from_the_leaving_atom": 122}, {"atoms": "Si6–O9", "group": "OH", "length_ang": 1.684, "bond_order": 0.68, "charge": -0.9, "hydrogen_bonds_accepted": 1, "angle_from_the_leaving_atom": 117}, {"atoms": "Si6–F10", "group": "F", "length_ang": 1.762, "bond_order": 0.46, "charge": -0.64, "hydrogen_bonds_accepted": 1, "angle_from_the_leaving_atom": 91}]}, {"point": "saddle 2", "what": "Between the two ends of its descents, Si6–O5 breaks and H19 moves from F10 to O5.", "unstable_mode_per_cm": "134i", "that_mode_mostly_changes": ["F10–H19", "O5–H19"], "free_energy_at_25_C_kJ_per_mol": {"ωB97M-V": 27.7, "PBE0-D3(BJ)": 30.7, "r²SCAN-D4": 18.1, "LC-ωPBE-D3(BJ)": 36.5, "CCSD(T)": 30.2, "ωB97M-V in C-PCM": 27.5}, "energy_without_thermal_terms_by_ωB97M-V_kJ_per_mol": -44.3, "centre": "Si6", "centre's_charge": 1.93, "centre's_neighbours": [{"atoms": "Si6–O5", "group": "OH(Si), which leaves", "length_ang": 1.955, "bond_order": 0.36, "charge": -0.92, "hydrogen_bonds_accepted": 0}, {"atoms": "Si6–O7", "group": "OH", "length_ang": 1.675, "bond_order": 0.68, "charge": -0.9, "hydrogen_bonds_accepted": 1, "angle_from_the_leaving_atom": 86}, {"atoms": "Si6–O8", "group": "OH", "length_ang": 1.656, "bond_order": 0.73, "charge": -0.93, "hydrogen_bonds_accepted": 0, "angle_from_the_leaving_atom": 89}, {"atoms": "Si6–O9", "group": "OH", "length_ang": 1.663, "bond_order": 0.72, "charge": -0.92, "hydrogen_bonds_accepted": 0, "angle_from_the_leaving_atom": 89}, {"atoms": "Si6–F11", "group": "F", "length_ang": 1.687, "bond_order": 0.51, "charge": -0.65, "hydrogen_bonds_accepted": 0, "angle_from_the_leaving_atom": 178}], "other_changing_bonds": [{"atoms": "O5–H19", "length_ang": 1.154, "bond_order": 0.47}, {"atoms": "F10–H19", "length_ang": 1.196, "bond_order": 0.35}]}, {"point": "the products' complex", "molecules": "SiH₄O₄ + SiH₃O₃F + F⁻ + H₂O", "free_energy_at_25_C_kJ_per_mol": {"ωB97M-V": -1.9, "PBE0-D3(BJ)": -5.6, "r²SCAN-D4": -15.1, "LC-ωPBE-D3(BJ)": 7.0, "CCSD(T)": -1.0, "ωB97M-V in C-PCM": -3.0}, "energy_without_thermal_terms_by_ωB97M-V_kJ_per_mol": -77.1, "centre": "Si6", "centre's_charge": 1.99, "centre's_neighbours": [{"atoms": "Si6–O5", "group": "OH(Si), which leaves", "length_ang": 3.471, "bond_order": 0, "charge": -0.89, "hydrogen_bonds_accepted": 1}, {"atoms": "Si6–O7", "group": "OH", "length_ang": 1.614, "bond_order": 0.81, "charge": -0.96, "hydrogen_bonds_accepted": 0}, {"atoms": "Si6–O8", "group": "OH", "length_ang": 1.626, "bond_order": 0.77, "charge": -0.93, "hydrogen_bonds_accepted": 0}, {"atoms": "Si6–O9", "group": "OH", "length_ang": 1.632, "bond_order": 0.75, "charge": -0.92, "hydrogen_bonds_accepted": 1}, {"atoms": "Si6–F10", "group": "F", "length_ang": 1.61, "bond_order": 0.62, "charge": -0.59, "hydrogen_bonds_accepted": 0}]}], "barrier": {"at_25_C_kJ_per_mol": {"ωB97M-V": 37.1, "PBE0-D3(BJ)": 44.6, "r²SCAN-D4": 42.6, "LC-ωPBE-D3(BJ)": 39.3, "CCSD(T)": 37.0, "ωB97M-V in C-PCM": 38.4}, "range_over_the_methods_kJ_per_mol": 7.6, "that_range_as_percent_of_ωB97M-V's_barrier": 20, "by_ωB97M-V_it_runs": "from the reactants' complex to saddle 2", "its_parts_by_ωB97M-V_kJ_per_mol": {"energy_in_a_vacuum": 37.5, "the_continuum": -2.1, "zero_point_energy": -1.1, "thermal_enthalpy": -2.2, "minus_T_times_entropy": 5.0}, "the_same_rise_by_the_structures'_B3LYP-D4_kJ_per_mol": 59.8}, "rates": [{"celsius": 25, "barrier_by_ωB97M-V_kJ_per_mol": 37.1, "log10_of_the_rate_per_second_with_1_mol_per_L_of_etchant": {"ωB97M-V": 6.3, "PBE0-D3(BJ)": 5.0, "r²SCAN-D4": 5.3, "LC-ωPBE-D3(BJ)": 5.9, "CCSD(T)": 6.3, "ωB97M-V in C-PCM": 6.1}, "log10_of_the_dilute_rate_constant_from_the_separate_reactants_by_ωB97M-V_L_per_mol_s": 7.9}, {"celsius": 80, "barrier_by_ωB97M-V_kJ_per_mol": 39.2, "log10_of_the_rate_per_second_with_1_mol_per_L_of_etchant": {"ωB97M-V": 7.1, "PBE0-D3(BJ)": 6.2, "r²SCAN-D4": 6.6, "LC-ωPBE-D3(BJ)": 5.8, "CCSD(T)": 6.7, "ωB97M-V in C-PCM": 7.1}}], "net_reaction": {"about": "That bond's reaction with the neutral reagent, between separate molecules in the continuum with no explicit water, each at 1 mol/L but for water, which is pure. Against eight measured equilibria, ωB97M-V's net reactions are 28 kJ/mol (109%) too favourable for the four in which HF replaces a borate's OH, and 6 (47%) off on average for the rest. Against the NBS tables (Wagman et al., J. Phys. Chem. Ref. Data 11, Suppl. 2, 1982), ωB97M-V in SMD hydrates a lone HF 14 kJ/mol (43%) too weakly, and a water 4 kJ/mol (16%) too strongly, which by itself makes the side with HF too high.", "smiles": "F + O[Si](O)(O)O[Si](O)(O)O >> O[Si](O)(O)F + O[Si](O)(O)O", "free_energy_at_25_C_kJ_per_mol": {"ωB97M-V": -34.1, "PBE0-D3(BJ)": -32.7, "r²SCAN-D4": -37.0, "LC-ωPBE-D3(BJ)": -31.2, "CCSD(T)": -33.4, "ωB97M-V in C-PCM": -30.8}, "energy_without_thermal_terms_by_ωB97M-V_kJ_per_mol": -21.6}, "starts_in_the_search": 9811, "series": ["Si–OSi(OH)₃, with OH or F on the centre, in which what changes is the number of F groups on the centre", "Si(OH)–OSi(OH)₃, with OH or OSi(OH)₃ on the centre, in which what changes is the number of OSi(OH)₃ groups on the centre", "Si(OH)₃ bound to another Si through O, in which what changes is the group that leaves", "Si(OH)₃ bound to a glass's dopant through O, in which what changes is the group that leaves", "Si–OSi(OH)₃, with OH or CH₃ on the centre, in which what changes is the number of CH₃ groups on the centre", "M(OH)₃–OM(OH)₃, in which what changes is the element M", "M(OH)₃–OSi(OH)₃, in which what changes is the element M", "Si(OH)₃–OSi(OH)₃ with each etchant"], "structures_ang": {"the separate cluster": ["O -1.557 0.473 2.389", "Si -0.546 -0.387 1.442", "O -1.241 -1.705 0.764", "O 0.661 -0.760 2.476", "O -0.027 0.503 0.187", "Si 0.542 0.548 -1.333", "O -0.601 0.223 -2.450", "O 1.672 -0.627 -1.416", "O 1.112 2.045 -1.658", "H -2.380 0.815 2.008", "H -1.608 -2.391 1.341", "H 1.400 -1.299 2.157", "H -1.300 0.872 -2.620", "H 2.145 -0.771 -2.250", "H 1.728 2.463 -1.038"], "the reactants' complex": ["O -0.990 0.654 2.040", "Si -0.198 1.600 0.974", "O 1.426 1.565 1.132", "O -0.721 3.109 1.325", "O -0.597 1.173 -0.549", "Si -0.625 0.096 -1.774", "O 0.907 -0.271 -2.202", "O -1.523 -1.198 -1.352", "O -1.395 0.702 -3.081", "F 1.703 -2.384 1.042", "F 2.459 -0.519 -0.096", "O -0.939 -1.940 1.206", "H -1.025 -0.313 1.836", "H 1.900 0.812 0.695", "H -0.266 3.862 0.920", "H 1.563 -0.380 -1.465", "H -1.383 -1.558 -0.441", "H -0.944 1.381 -3.605", "H 2.063 -1.540 0.524", "H 0.010 -2.207 1.207", "H -1.423 -2.643 1.665"], "saddle 1": ["O -0.196 1.576 2.180", "Si 0.789 0.257 2.188", "O 2.097 0.554 3.130", "O 0.100 -1.033 2.905", "O 1.195 -0.070 0.651", "Si 0.637 0.178 -0.897", "O -0.230 1.563 -0.613", "O 2.086 0.294 -1.671", "O -0.224 -1.230 -1.074", "F -2.317 0.686 -3.697", "F -0.092 0.501 -2.939", "O -1.388 -2.412 1.122", "H -0.434 1.863 1.274", "H 2.561 1.396 3.006", "H -0.499 -1.574 2.324", "H -0.691 1.935 -1.379", "H 1.992 0.432 -2.625", "H -0.654 -1.331 -1.937", "H -1.367 0.607 -3.371", "H -1.036 -2.023 0.285", "H -2.327 -2.170 1.137"], "intermediate 1": ["O -2.171 -1.195 -0.529", "Si -1.571 -0.845 0.944", "O -1.071 -2.192 1.746", "O -2.828 -0.208 1.782", "O -0.336 0.202 0.819", "Si 1.278 0.220 0.414", "O 1.074 1.888 -0.185", "O 2.442 0.761 1.480", "O 1.678 -0.311 -1.134", "F 1.486 -1.422 1.020", "F -0.692 2.493 -1.643", "O -0.774 -0.106 -2.566", "H -1.693 -0.817 -1.318", "H -0.106 -2.321 1.673", "H -2.725 -0.094 2.739", "H 1.892 2.323 -0.466", "H 2.839 0.055 2.010", "H 1.932 -1.246 -1.163", "H 0.107 2.226 -0.981", "H -0.896 0.853 -2.406", "H 0.138 -0.263 -2.236"], "saddle 2": ["O -1.740 1.486 -0.734", "Si -0.808 1.147 0.566", "O 0.180 2.384 0.916", "O -1.819 0.897 1.829", "O 0.077 -0.219 0.258", "Si -0.524 -2.003 -0.268", "O -1.790 -1.211 -1.026", "O 0.909 -2.229 -1.067", "O -0.646 -2.398 1.343", "F 2.377 -0.065 -0.173", "F -1.085 -3.525 -0.729", "O 2.442 2.577 -0.519", "H -2.022 0.647 -1.158", "H 0.988 2.546 0.356", "H -1.441 0.713 2.702", "H -2.443 -1.805 -1.425", "H 1.600 -1.550 -0.963", "H -0.357 -1.706 1.954", "H 1.213 -0.094 0.098", "H 2.575 1.599 -0.509", "H 2.313 2.809 -1.451"], "the products' complex": ["O 1.843 -3.173 0.028", "Si 1.071 -1.734 -0.058", "O -0.499 -1.961 0.322", "O 1.904 -0.771 0.940", "O 1.050 -1.126 -1.601", "Si -1.359 1.337 -1.177", "O -0.150 2.338 -0.800", "O -1.081 0.363 -2.449", "O -1.826 0.436 0.101", "F -2.588 2.252 -1.670", "F 1.242 1.661 1.189", "O -1.013 1.331 2.446", "H 1.499 -3.915 -0.490", "H -1.093 -1.176 0.254", "H 1.654 0.203 1.033", "H 0.451 2.101 -0.017", "H -0.322 -0.254 -2.317", "H -1.625 0.777 1.026", "H -0.086 1.470 2.110", "H 1.876 -0.773 -1.965", "H -0.949 0.614 3.096"]}, "run_times": ["search by a learned potential (OrbMol-v2) plus a model of solvation, 2 runs (15 to 21 atoms): 152 to 895 s each on 16 vCPUs (AMD EPYC, Intel Xeon).", "convergence of saddles, with the descents to their ends, by B3LYP-D4 in C-PCM water, in PySCF, 4 runs (21 atoms): 565 to 1,876 s each on 8 vCPUs (AMD EPYC).", "relaxation of the lowest candidates by B3LYP-D4 in C-PCM water, in PySCF, 4 runs (15 to 21 atoms): 297 to 365 s each on 8 vCPUs (AMD EPYC, Intel Xeon).", "vibrations by B3LYP-D4 in C-PCM water, in PySCF, 6 runs (15 to 21 atoms): 172 to 710 s each on 16 vCPUs (AMD EPYC, Intel Xeon).", "def2-TZVPD single points in PySCF, in four functionals in SMD water, and in ωB97M-V also in C-PCM and a vacuum, 12 runs (2 to 21 atoms): 11 to 921 s each on 4 vCPUs (AMD EPYC, Intel Xeon).", "search by a learned potential (OrbMol-v2) plus a model of solvation, 4 runs (2 to 9 atoms): 11 to 308 s each on 4 vCPUs (AMD EPYC).", "relaxation of the lowest candidates by B3LYP-D4 in C-PCM water, in PySCF, 4 runs (2 to 9 atoms): 12 to 71 s each on 4 vCPUs (AMD EPYC).", "vibrations by B3LYP-D4 in C-PCM water, in PySCF, 4 runs (2 to 9 atoms): 7 to 67 s each on 4 vCPUs (AMD EPYC)."]}